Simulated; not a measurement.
{"formula": "InGa2CrS6", "space_group": "C2/c", "property": "magnetic ordering temperature, exchange couplings and magnons", "method": {"name": "r²SCAN fit to collinear orders' energies, with a classical Monte Carlo", "program": "The DFT code and UppASD 6.0.2", "known_error": "On insulators in our tests, it came within a quarter of the measured ordering temperature for 8 of 17, and was mostly too high."}, "notes": ["These values belong to the calculated collinear order, which may well not be the real one, and another order would have others.", "The couplings are from the energies of collinear orders, with the relaxed crystal held. 10 runs were made, in cells of up to 40 atoms. The k-meshes have 12 to 30 points.", "The Curie–Weiss temperature is much rougher than an ordering temperature, and can have the wrong sign where couplings compete.", "A coupling's neighbours are the number of such pairs that an atom of its first site has, on average.", "With the same couplings, quantum spins S would have mean-field and Curie–Weiss temperatures (S + 1)/S times as large as these classical ones.", "For Cr, Mn, Fe and Ni, r²SCAN's couplings are about 1.2 to 2.2 times too strong (judging by Alaei et al., arXiv:2504.15764). Classical spins order too low, which partly hides that in the temperature.", "The remaining notes are on the crystal's structure and ground state.", "r²SCAN can choose the wrong magnetic order, or give one to a crystal that really has none."], "caution": "Some of these results are doubtful; see the notes after them.", "values": {"neel_temperature_K": null, "mean_field_temperature_K": null, "curie_weiss_temperature_K": 56, "model_keeps_the_order": null, "magnon_bandwidth_meV": null, "mean_spins_with_what_they_induce_μB": {"Cr": 3.0}, "chief_couplings": [{"pair": "Cr–Cr", "distance_Å": 3.73, "neighbours": 2, "spins": "parallel", "J_meV": 10.1}, {"pair": "Cr–Cr", "distance_Å": 6.37, "neighbours": 2, "spins": "parallel", "J_meV": -2.4}, {"pair": "Cr–Cr", "distance_Å": 7.1, "neighbours": 2, "spins": "half opposed", "J_meV": -0.6}]}, "structure": {"cell": {"a": 11.912, "b": 10.943, "c": 6.369, "beta": 101.62}, "sites": [["In", "4e", 0, 0.2309, 0.25], ["Ga", "8f", 0.191, 0.0947, 0.8001], ["Cr", "4e", 0, 0.5887, 0.25], ["S", "8f", 0.1086, 0.4201, 0.1161], ["S", "8f", 0.1262, 0.2677, 0.6232], ["S", "8f", 0.132, 0.0765, 0.1128]], "relaxed_in": "r²SCAN", "starting_structure": "a calculated one from the Alexandria database"}, "ground_state": {"method": "r²SCAN", "program": "dft", "energy_above_hull_meV_per_atom": 48, "magnetic_order": "antiferromagnetic"}, "notes_on_the_results": {"notes": ["They are fitted to E = −Σ J e·e over pairs of unit vectors, so a positive J favours parallel spins. There are 3 couplings, out to 7.1 Å, which take in those of longer bonds. The fit misses the energies by 0.30 meV per spin, where those energies span 21 meV per spin. So large a misfit could hide weak couplings that matter, so the results are rough.", "All of one atom's couplings add up to: Cr +15.5 meV. In such a sum each counts as positive where it favours this order. In the model, parallel spins lie 0.56 meV per spin above this order, with the structure held.", "Cooled in UppASD, the model ends in another collinear order, 0.56 meV per spin below this order. That gain is 6.7% of the cooled state's energy. In that state the Cr–Cr pairs at 7.10 Å that are parallel in this order have a mean cosine of −1.00. The gain is under twice what the fit misses its own energies by, so it doesn't show which state is really lower.", "In a classical Monte Carlo (UppASD) the cooled state orders at 14 K, against 64 K in mean field. Since that state isn't the collinear order that was calculated, neither of its temperatures is given as a value.", "The remaining notes are on the crystal's structure and ground state.", "Without a U, the gap in r²SCAN of a compound with moments on an open d shell can be several times too narrow."]}, "run_times": {"this_property": ["r²SCAN single point, 8 runs (40 atoms, spin-polarised): from 12 s (12 k-points) to 15 s (16 k-points) on 16 vCPUs (AMD EPYC), summing to 1.8 min.", "r²SCAN single point, 2 runs (20 atoms, 30 k-points, spin-polarised): 26 to 33 s each on 4 vCPUs (AMD EPYC).", "UppASD, classical Heisenberg Monte Carlo temperature scan with the model's ground state (4 spins and 12 couplings per cell, supercells of some thousands of spins): 24 s on 16 vCPUs (AMD EPYC).", "Together these used 40 vCPU-minutes."]}}